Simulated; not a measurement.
{"formula": "K2Ni3Se4", "space_group": "Fmmm", "property": "refractive index and optical absorption", "method": {"name": "r²SCAN by independent particles, moved to HSE06's gap, without excitons, local fields, phonons or spin–orbit coupling", "program": "dft"}, "notes": ["The onsets share the error of HSE06's gap. In our tests on eight compounds of Cr, Fe, Co or Ni without moments, HSE06's gap was always wider than the measured one, by 0.5 to 2.3 eV, about as much as it lay above plain r²SCAN's.", "Coordinates of k are in the reciprocal axes of the conventional cell."], "caution": "Some of these results are doubtful; see the notes after them.", "structure": {"cell": {"a": 6.051, "b": 10.369, "c": 13.439}, "sites": [["K", "8i", 0, 0, 0.3494], ["Ni", "4a", 0, 0, 0], ["Ni", "8e", 0.25, 0.25, 0], ["Se", "16m", 0, 0.1666, 0.1147]], "relaxed_in": "r²SCAN", "starting_structure": "a calculated one from the Open Quantum Materials Database"}, "values": {"refractive_index_at_long_wavelengths": 2.59, "electronic_permittivity": 6.73, "refractive_index_at_589_nm": 3.11, "refractive_index_at_589_nm_by_polarisation": {"along a": 3.02, "along b": 3.05, "along c": 3.24}, "birefringence_at_long_wavelengths": 0.087, "birefringence_at_589_nm": 0.22, "abbe_number": null, "onset_of_direct_absorption_at_1_per_μm_eV": 2.09, "onset_above_band_gap_eV": 0.47, "onset_of_direct_absorption_at_10_per_μm_eV": 2.48, "direct_absorption_at_589_nm_per_μm": 1.2, "efficiency_of_an_ideal_solar_cell_0.5_μm_thick_by_direct_absorption_percent": 16.1}, "ground_state": {"method": "r²SCAN", "program": "dft", "energy_above_hull_meV_per_atom": 0, "magnetic_order": "none"}, "notes_on_the_results": {"notes": ["The shift to HSE06's gap, of 1.15 eV, is probably set by d or f levels. It would then be false for the other transitions, and this spectrum far from the real one.", "Every transition is moved up by 1.15 eV, which makes the least direct gap 1.90 eV, as in HSE06. The band gap in HSE06 is 1.61 eV, and without phonons nothing is absorbed between the two.", "The transition across r²SCAN's least direct gap, at a point near k = (0.54, 0, 1), is forbidden or nearly so: its Kane energy 2|p|²/m is under 0.01 eV. The first transition at that point whose mean Kane energy is 1 eV or more lies 1.66 eV higher.", "Some polarisation reaches 1 per μm at 2.00 eV, and at 2.46 eV all of them do, a spread of 0.47 eV. By axis, it is first reached at 2.46 eV along a, 2.21 eV along b and 2.00 eV along c.", "Up to 9 eV, the mean ε₂, smoothed by 0.1 eV, has 5 peaks, of which the lowest in energy and the most prominent are 9.0 at 3.0 eV, 9.7 at 3.5 eV, 7.2 at 5.2 eV and 6.1 at 6.2 eV.", "Light of 589 nm lies above the direct gap, so the index there is the real part of a complex one, which we haven't tested and which can change fast with the wavelength. The mean index rises by 0.4332 from 656 to 486 nm, for an Abbe number of 4.9, which doesn't count, since the crystal absorbs at or near those wavelengths.", "Sunlight (AM1.5G) offers 25.1 mA/cm² above the band gap of 1.61 eV, of which a film 500 nm thick on a mirror, with no reflection at its front, absorbs 13.5 by direct transitions. With only the radiative loss of a perfect absorber with that gap, a film's efficiency would be 16.1%. That is as uncertain as the absorption near the edge.", "The shift exceeds the gap that it corrects, so the strength of the absorption near the edge is uncertain.", "The remaining notes are on the crystal's structure and ground state.", "At its size, the gap in r²SCAN is typically 20 to 40% too narrow, by our tests, and can be under half the real one."], "on_the_method": {"known_error": "In our test on pyrite, in which so large a shift was set by d levels, this method put the edge of absorption over 1 eV too high."}}, "run_times": {"this_property": ["HSE06 single point with band energies (9 atoms, 84 k-points, bands at 8 k-points): 36 s on 16 vCPUs (Intel Xeon).", "r²SCAN single point with independent-particle optics (9 atoms, 192 k-points, 48-point k-mesh for the optics, 123 bands, k·p interpolation between the k-points): 91 s on 4 vCPUs (Intel Xeon).", "r²SCAN single point with independent-particle optics (9 atoms, 192 k-points, 1 k-point for the optics, 29 empty bands): 31 s on 4 vCPUs (Intel Xeon).", "Together these used 18 vCPU-minutes."]}}